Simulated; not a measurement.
{"formula": "Ag2BeSiS4", "space_group": "I-4", "property": "effective masses", "method": {"name": "r²SCAN without spin–orbit coupling or phonons, as the bare bands' conductivity masses, averaged over each edge's carriers at 300 K", "program": "The DFT code and BoltzTraP2 26.3.1", "known_error": "In our tests against HSE06 with spin–orbit coupling, r²SCAN's mean masses were 8% off for the electrons of 12 semiconductors and 13% off for the holes of nine, which were mostly too light."}, "notes": ["A carrier's mass is the harmonic mean over directions.", "The distance to the next band is the least at one k-point, among the states within 0.1 eV of the edge.", "Coordinates of k are in the reciprocal axes of the conventional cell.", "The remaining notes are on the crystal's structure and ground state.", "r²SCAN puts Cu's and Ag's filled d levels too high, so such a compound's gap is typically 0.6 to 1.1 eV too narrow, and can close."], "values": {"electron_mass_mₑ": 0.28, "electron_masses_by_direction_mₑ": {"in the ab plane": 0.27, "along c": 0.29}, "electron_density_of_states_mass_mₑ": 0.27, "effective_density_of_conduction_states_at_300_K_per_cm3": 3.5e+18, "conduction_bottom_at": "Γ", "distance_to_the_next_conduction_band_eV": 0.14, "hole_mass_mₑ": 1.3, "hole_masses_by_direction_mₑ": {"in the ab plane": 1.0, "along c": 2.2}, "hole_density_of_states_mass_mₑ": 3.0, "effective_density_of_valence_states_at_300_K_per_cm3": 1.3e+20, "valence_top_at": "near k = (0.62, 0.03, 0)", "distance_to_the_next_valence_band_eV": 0.25}, "structure": {"cell": {"a": 5.63, "c": 9.645}, "sites": [["Ag", "2a", 0, 0, 0], ["Ag", "2c", 0, 0.5, 0.25], ["Be", "2b", 0, 0, 0.5], ["Si", "2d", 0, 0.5, 0.75], ["S", "8g", 0.1858, 0.25, 0.6232]], "relaxed_in": "r²SCAN", "starting_structure": "a calculated one from the Alexandria database"}, "ground_state": {"method": "r²SCAN", "program": "dft", "energy_above_hull_meV_per_atom": 0, "magnetic_order": "none"}, "run_times": {"this_property": ["r²SCAN single point with band energies, 3 runs (8 atoms, 4×4×4 k-mesh): from 5 s (bands at 50 k-points) to 11 s (bands at 1 k-point) on 4 vCPUs, summing to 24 s.", "r²SCAN single point with band energies, 4 runs (8 atoms, 4×4×4 k-mesh): from 6 s (bands at 252 k-points) to 25 s (bands at 320 k-points) on 16 vCPUs (AMD EPYC), summing to 72 s.", "BoltzTraP2, band interpolation and Boltzmann transport (8 atoms, 5 bands, 614 irreducible k-points): 48 s on 4 vCPUs (AMD EPYC).", "Together these used 24 vCPU-minutes."]}}